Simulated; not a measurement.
{"formula": "Cs2HfMo3O12", "space_group": "C2/c", "property": "band gap under pressure", "method": {"name": "r²SCAN, from cells of slightly less and more volume with the shape and atoms relaxed, at 0 K", "program": "dft", "known_error": "In our tests of r²SCAN on nine mostly stiff crystals without moments, the gap's dE/d ln V was on average 1.0 eV from the measured one and its dE/dP 7 meV per GPa, though a soft crystal's error per GPa can be many times that."}, "notes": ["The slopes leave out spin–orbit coupling, which can change them.", "The remaining notes are on the crystal's structure and ground state.", "In a wide-gap oxide of Ti, V, Nb, Ta, Mo or W, the gap in r²SCAN is typically 0 to 15% below the measured edge of absorption, by our tests."], "caution": "Some of these results are doubtful; see the notes after them.", "values": {"gap_slope_with_pressure_meV_per_GPa": null, "gap_slope_with_log_volume_eV": null, "least_direct_gap_slope_with_log_volume_eV": null, "hydrostatic_bulk_modulus_GPa": 21.1}, "structure": {"cell": {"a": 19.428, "b": 6.985, "c": 10.799, "beta": 105.45}, "sites": [["Cs", "8f", 0.1665, 0.4666, 0.0649], ["Hf", "4a", 0, 0, 0], ["Mo", "4e", 0, 0.6129, 0.25], ["Mo", "8f", 0.1305, 0.096, 0.32], ["O", "8f", 0.0105, 0.2407, 0.8928], ["O", "8f", 0.0741, 0.4688, 0.2691], ["O", "8f", 0.0764, 0.1395, 0.4316], ["O", "8f", 0.0807, 0.0983, 0.1514], ["O", "8f", 0.1657, 0.1305, 0.8534], ["O", "8f", 0.2032, 0.2476, 0.3469]], "relaxed_in": "r²SCAN", "starting_structure": "a measured one from the Crystallography Open Database"}, "ground_state": {"method": "r²SCAN", "program": "dft", "energy_above_hull_meV_per_atom": 0, "band_gap_eV": 4.22, "band_gap_with_spin_orbit_eV": 4.21, "magnetic_order": "none"}, "notes_on_the_results": {"notes": ["With 2% less and more volume (steps of 0.02 in ln V), and the shape and atoms relaxed, the pressure changes by +0.46 and −0.38 GPa, which is a bulk modulus of 21.1 GPa. Each 1% of volume changes a by 0.46%, b by 0.57% and c by −0.02%, and the angles too.", "The r²SCAN gap changes by −24 meV when squeezed and by +7 meV when stretched. Those make no single slope. The squeezed side alone gives a dE/d ln V of 1.20 eV and the stretched side 0.35, and neither counts as a result.", "The least direct gap changes by −22 meV when squeezed and by +8 meV when stretched. Those make no single slope. The squeezed side alone gives a dE/d ln V of 1.12 eV and the stretched side 0.38, and neither counts as a result.", "The remaining notes are on the crystal's structure and ground state.", "The crystal's relaxation began in space group Cc with 36 atoms in the primitive cell, and ended within 0.03 Å of the higher symmetry of space group C2/c."]}, "run_times": {"this_property": ["r²SCAN relaxation in a fixed cell, 9 runs (36 atoms, 72 k-points): from 33 s (3 steps) to 3.9 min (6 steps) on 16 vCPUs, summing to 15 min.", "r²SCAN single point with band energies, 3 runs (36 atoms, 16 k-points): from 27 s (bands at 25 k-points) to 44 s (bands at 27 k-points) on 16 vCPUs (Intel Xeon), summing to 1.8 min.", "Together these used 4.5 vCPU-hours."]}}